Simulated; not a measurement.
{"material": "amorphous Ge₀.₉Ti₀.₁O₂ on monolayer WS₂", "family": "amorphous insulators on monolayer channels", "design": {"channel": "WS2", "host": "Ge", "guest": "Ti", "share": 0.1, "nitrogen": 0}, "what": "one cell of amorphous Ge₀.₉Ti₀.₁O₂", "formula": "Ti4Ge34O76", "method": "Quenched from the melt with the learned potential PET-MAD, which also gave the vibrations, and relaxed with its cell in r²SCAN (our DFT code). The gap with vibrations is from one snapshot, so its difference from the gap at rest is noisy. A gap is at Γ. It passes over one filled level for every 20 anions, and up to as many empty ones that are spread over fewer than ten atoms. The optical permittivity is from r²SCAN in VASP.", "check_against_measurements": {"summary": "This method failed its check, against 20 barriers for holes by photoemission on MoS₂ and WS₂ of one or more layers. A change of insulator was 1.31 eV off (root mean square), where 0.5 was allowed and predicting no change gives 1.28. The values were 1.0 eV off, and the worst, one each of TiO₂ and ZnO, 2.5 eV. Three changes of channel on silica were 0.95 eV off, against 0.57. Six conduction edges by internal photoemission were from 0.4 eV too low to 1.4 eV too high. These figures are from before hydrogen was tethered to the anions in the melt. The channel's gap, which the barrier for electrons subtracts, is unchecked, as are the density, the permittivity and the bonds.", "properties": {}}, "caveats": ["By our own rule, a cell is partly crystallised if its cations' strongest Bragg peak is over half a perfect crystal's. Glassy ones have 0.15 to 0.4 of it, and some lie between.", "The hybrid's gaps of these glasses can miss those of real films by about 2 eV either way. Silica's is 9.9 eV against a measured 8.9 (Afanas'ev and Stesmans, 2000)."], "quench_ps": 15.0, "partly_crystallised": false, "density_g_cm3": 3.313, "optical_permittivity_zz": 2.585, "gap_ev": {"r2scan": 3.779, "hse06": 4.952, "dielectric_dependent_pbe0": 7.161, "dielectric_dependent_pbe0_with_vibrations": 6.982}, "cations": {"Ge": {"anions_around": 4.059, "median_bond_angstrom": 1.75}, "Ti": {"anions_around": 4.5, "median_bond_angstrom": 1.828}}, "largest_force_left_ev_angstrom": 0.05, "structure_from_learned_potential": {"lattice_angstrom": [[12.342, 0.0, 0.0], [0.0, 12.342, 0.0], [0.0, 0.0, 12.342]], "sites_fractional": [["O", 0.3716, 0.9472, 0.4501], ["O", 0.7188, 0.9778, 0.4252], ["O", 0.0149, 0.7105, 0.0525], ["Ge", 0.9362, 0.3011, 0.7754], ["O", 0.4296, 0.9392, 0.1137], ["Ti", 0.0847, 0.0446, 0.4989], ["Ge", 0.6266, 0.433, 0.9466], ["O", 0.2857, 0.0547, 0.2709], ["O", 0.7295, 0.2198, 0.2852], ["O", 0.8562, 0.8578, 0.9802], ["O", 0.1012, 0.6407, 0.4055], ["O", 0.7157, 0.8373, 0.8143], ["O", 0.8721, 0.3404, 0.5027], ["O", 0.8345, 0.8223, 0.198], ["O", 0.9404, 0.2812, 0.2861], ["Ge", 0.586, 0.6453, 0.095], ["Ge", 0.7102, 0.553, 0.7429], ["Ti", 0.1602, 0.6831, 0.0341], ["O", 0.6744, 0.7025, 0.9987], ["Ge", 0.1963, 0.4071, 0.5956], ["O", 0.2106, 0.397, 0.9114], ["Ge", 0.2436, 0.0257, 0.7135], ["Ge", 0.4791, 0.4799, 0.7533], ["Ge", 0.2743, 0.9369, 0.3486], ["O", 0.0607, 0.3984, 0.1058], ["O", 0.9016, 0.3152, 0.91], ["O", 0.2561, 0.794, 0.0486], ["O", 0.7358, 0.4682, 0.6299], ["Ge", 0.5698, 0.9496, 0.1292], ["O", 0.4844, 0.7299, 0.3608], ["O", 0.1564, 0.2171, 0.9684], ["O", 0.3529, 0.5423, 0.7679], ["Ge", 0.2196, 0.1773, 0.2892], ["O", 0.8069, 0.6518, 0.7168], ["O", 0.5466, 0.0215, 0.5809], ["O", 0.8426, 0.2201, 0.7027], ["Ge", 0.0541, 0.867, 0.682], ["O", 0.1196, 0.1739, 0.3947], ["Ge", 0.4347, 0.7012, 0.49], ["O", 0.1495, 0.5425, 0.6095], ["O", 0.3121, 0.2736, 0.3291], ["Ge", 0.1672, 0.6599, 0.532], ["O", 0.1063, 0.7619, 0.6055], ["O", 0.1432, 0.9449, 0.4054], ["O", 0.5822, 0.5099, 0.0566], ["Ge", 0.3173, 0.5013, 0.1188], ["Ge", 0.8711, 0.4562, 0.5914], ["Ge", 0.719, 0.8297, 0.9554], ["Ge", 0.9582, 0.4072, 0.2015], ["O", 0.9533, 0.159, 0.4918], ["O", 0.0583, 0.2353, 0.7698], ["O", 0.9126, 0.8692, 0.4041], ["Ge", 0.8165, 0.7925, 0.7265], ["O", 0.5736, 0.5873, 0.743], ["Ge", 0.6147, 0.7507, 0.3101], ["Ge", 0.8522, 0.1784, 0.2299], ["O", 0.1945, 0.0729, 0.5861], ["O", 0.1497, 0.931, 0.7645], ["O", 0.268, 0.1345, 0.7956], ["O", 0.087, 0.3232, 0.5579], ["O", 0.8546, 0.1804, 0.0886], ["O", 0.2041, 0.5863, 0.1354], ["O", 0.1799, 0.6245, 0.9017], ["O", 0.7074, 0.1766, 0.5322], ["Ge", 0.8195, 0.3029, 0.0224], ["Ge", 0.1639, 0.3024, 0.0772], ["O", 0.648, 0.6456, 0.2222], ["O", 0.8933, 0.0572, 0.2858], ["O", 0.1382, 0.2065, 0.1809], ["O", 0.5467, 0.1199, 0.3741], ["O", 0.4804, 0.5758, 0.5313], ["Ti", 0.4216, 0.3585, 0.2828], ["O", 0.6284, 0.9246, 0.0034], ["Ge", 0.3627, 0.8164, 0.1376], ["O", 0.9226, 0.5538, 0.5044], ["Ge", 0.9158, 0.9184, 0.2709], ["O", 0.2995, 0.4266, 0.4991], ["O", 0.4879, 0.7985, 0.5787], ["Ti", 0.1913, 0.2598, 0.8269], ["O", 0.2875, 0.3607, 0.123], ["O", 0.7098, 0.749, 0.4153], ["O", 0.5169, 0.278, 0.2065], ["O", 0.0688, 0.408, 0.3674], ["O", 0.6128, 0.8746, 0.2409], ["Ge", 0.008, 0.5375, 0.3905], ["O", 0.7325, 0.4905, 0.8686], ["O", 0.6817, 0.3108, 0.9927], ["Ge", 0.2742, 0.5187, 0.8841], ["O", 0.3613, 0.9513, 0.6892], ["Ge", 0.5985, 0.1745, 0.2535], ["O", 0.5168, 0.3995, 0.864], ["O", 0.4038, 0.4983, 0.2296], ["O", 0.0041, 0.9664, 0.5928], ["O", 0.4978, 0.382, 0.4069], ["O", 0.9413, 0.4296, 0.7119], ["Ge", 0.7834, 0.8588, 0.4654], ["Ge", 0.8381, 0.2108, 0.5625], ["Ge", 0.6284, 0.0717, 0.4787], ["Ge", 0.4391, 0.4409, 0.5196], ["O", 0.9494, 0.8209, 0.7647], ["Ge", 0.9332, 0.8164, 0.0909], ["O", 0.2936, 0.7083, 0.4919], ["O", 0.2441, 0.3492, 0.7118], ["O", 0.2988, 0.825, 0.2655], ["O", 0.0176, 0.9063, 0.1697], ["O", 0.7894, 0.8565, 0.6043], ["O", 0.8399, 0.4019, 0.1221], ["O", 0.9372, 0.5328, 0.2672], ["Ge", 0.4374, 0.9309, 0.5736], ["O", 0.4612, 0.7136, 0.1137], ["O", 0.3681, 0.5379, 0.9919], ["Ge", 0.0266, 0.2838, 0.433], ["O", 0.612, 0.0816, 0.1493], ["O", 0.4833, 0.39, 0.6437]]}, "structure_after_r2scan": {"lattice_angstrom": [[12.465, -0.09, 0.36], [-0.09, 12.454, -0.021], [0.36, -0.021, 12.529]], "sites_fractional": [["O", 0.3809, 0.958, 0.4409], ["O", 0.715, 0.9801, 0.4167], ["O", 0.0144, 0.6925, 0.0816], ["Ge", 0.9342, 0.3014, 0.7723], ["O", 0.4489, 0.9163, 0.0821], ["Ti", 0.0906, 0.0437, 0.4881], ["Ge", 0.6254, 0.4389, 0.9483], ["O", 0.3012, 0.0665, 0.2654], ["O", 0.7302, 0.2091, 0.2825], ["O", 0.8583, 0.8011, 0.9762], ["O", 0.1138, 0.6236, 0.401], ["O", 0.7184, 0.8538, 0.8197], ["O", 0.8781, 0.3375, 0.5079], ["O", 0.8213, 0.8276, 0.196], ["O", 0.9375, 0.2838, 0.2653], ["Ge", 0.5759, 0.6482, 0.0924], ["Ge", 0.7097, 0.5597, 0.7446], ["Ti", 0.1596, 0.6715, 0.0572], ["O", 0.6359, 0.7152, 0.9808], ["Ge", 0.1955, 0.41, 0.6089], ["O", 0.2173, 0.3838, 0.9275], ["Ge", 0.2346, 0.0259, 0.6999], ["Ge", 0.4809, 0.4821, 0.7616], ["Ge", 0.2891, 0.9494, 0.3419], ["O", 0.0662, 0.3967, 0.0975], ["O", 0.8921, 0.3267, 0.9026], ["O", 0.2541, 0.7854, 0.0603], ["O", 0.7413, 0.4718, 0.6364], ["Ge", 0.5737, 0.9482, 0.1327], ["O", 0.4874, 0.7022, 0.3636], ["O", 0.1524, 0.209, 0.9694], ["O", 0.3548, 0.5388, 0.7854], ["Ge", 0.2311, 0.187, 0.2805], ["O", 0.7991, 0.6642, 0.715], ["O", 0.5463, 0.0221, 0.5785], ["O", 0.8465, 0.2173, 0.702], ["Ge", 0.0463, 0.8661, 0.6646], ["O", 0.1306, 0.1758, 0.3911], ["Ge", 0.4273, 0.7005, 0.4923], ["O", 0.1511, 0.544, 0.6103], ["O", 0.3205, 0.2799, 0.3294], ["Ge", 0.1633, 0.6565, 0.5269], ["O", 0.0843, 0.7524, 0.5926], ["O", 0.1558, 0.9485, 0.3966], ["O", 0.5821, 0.5125, 0.0609], ["Ge", 0.321, 0.4966, 0.1307], ["Ge", 0.8745, 0.4538, 0.5925], ["Ge", 0.7223, 0.8255, 0.9566], ["Ge", 0.9567, 0.4044, 0.188], ["O", 0.962, 0.1601, 0.4927], ["O", 0.0526, 0.2337, 0.7778], ["O", 0.9054, 0.8778, 0.3912], ["Ge", 0.8063, 0.8038, 0.7186], ["O", 0.5739, 0.5891, 0.7433], ["Ge", 0.6094, 0.7531, 0.3074], ["Ge", 0.8535, 0.1821, 0.2173], ["O", 0.1927, 0.0745, 0.5762], ["O", 0.1407, 0.9267, 0.7441], ["O", 0.255, 0.1329, 0.7828], ["O", 0.096, 0.3174, 0.5709], ["O", 0.8438, 0.1873, 0.0785], ["O", 0.2088, 0.5799, 0.1543], ["O", 0.1795, 0.6086, 0.9274], ["O", 0.7161, 0.1694, 0.5375], ["Ge", 0.814, 0.3111, 0.0193], ["Ge", 0.1718, 0.3044, 0.069], ["O", 0.6508, 0.6646, 0.2054], ["O", 0.897, 0.0624, 0.2683], ["O", 0.1509, 0.2084, 0.1773], ["O", 0.5498, 0.1326, 0.3863], ["O", 0.4558, 0.5821, 0.5558], ["Ti", 0.4349, 0.3662, 0.2984], ["O", 0.677, 0.9337, 0.0337], ["Ge", 0.3665, 0.8107, 0.1325], ["O", 0.9303, 0.5469, 0.5022], ["Ge", 0.907, 0.9239, 0.258], ["O", 0.3034, 0.4132, 0.513], ["O", 0.4829, 0.8049, 0.5656], ["Ti", 0.1832, 0.2543, 0.8306], ["O", 0.2888, 0.3592, 0.1243], ["O", 0.7025, 0.7555, 0.4073], ["O", 0.5312, 0.2888, 0.2195], ["O", 0.0764, 0.3957, 0.3748], ["O", 0.5843, 0.8799, 0.2536], ["Ge", 0.0166, 0.5239, 0.3875], ["O", 0.7298, 0.5033, 0.8696], ["O", 0.6783, 0.3199, 0.9949], ["Ge", 0.2766, 0.5097, 0.9024], ["O", 0.3528, 0.9554, 0.6761], ["Ge", 0.5975, 0.1759, 0.2589], ["O", 0.521, 0.4028, 0.8674], ["O", 0.4057, 0.4943, 0.2358], ["O", 0.0035, 0.9621, 0.5748], ["O", 0.5041, 0.3979, 0.4192], ["O", 0.944, 0.4272, 0.7069], ["Ge", 0.7765, 0.8628, 0.4572], ["Ge", 0.8432, 0.2089, 0.5639], ["Ge", 0.6318, 0.0757, 0.4781], ["Ge", 0.4376, 0.4446, 0.5344], ["O", 0.9367, 0.8348, 0.7505], ["Ge", 0.9257, 0.7977, 0.0945], ["O", 0.2879, 0.7175, 0.4945], ["O", 0.2308, 0.3632, 0.7295], ["O", 0.3178, 0.8369, 0.2641], ["O", 0.0073, 0.8998, 0.155], ["O", 0.7773, 0.8588, 0.5954], ["O", 0.8432, 0.4122, 0.1115], ["O", 0.9513, 0.5215, 0.2679], ["Ge", 0.4361, 0.9362, 0.5632], ["O", 0.4464, 0.6949, 0.1282], ["O", 0.3702, 0.5322, 0.0017], ["Ge", 0.0459, 0.2798, 0.4495], ["O", 0.583, 0.0846, 0.1566], ["O", 0.4827, 0.3933, 0.6527]]}, "run_times": ["r²SCAN and HSE06 on the channel in our DFT code, 2 runs (3 to 12 atoms): 22 to 28 s each on 16 vCPUs (AMD EPYC, Intel Xeon).", "melt, quench and vibrations of the glass with PET-MAD, 6 runs (114 atoms): 1,868 to 2,656 s each on 4 vCPUs (AMD EPYC).", "r²SCAN relaxation of the glass in our DFT code, 6 runs (114 atoms): 169 to 753 s each on 16 vCPUs (AMD EPYC).", "levels of the glass in our DFT code, once with HSE06 and twice with dielectric-dependent PBE0, 6 runs (114 atoms): 479 to 889 s each on 16 vCPUs (AMD EPYC, Intel Xeon).", "melt and quench of the film with PET-MAD, 16 runs (135 atoms): 2,053 to 2,672 s each on 4 vCPUs (AMD EPYC).", "relaxation of the sheet on the film with PET-MAD and D3, 16 runs (171 atoms): 471 to 652 s each on 4 vCPUs (AMD EPYC).", "r²SCAN+rVV10 relaxation of the stack in our DFT code, 16 runs (171 atoms): 88 to 171 s each on 16 vCPUs (AMD EPYC, Intel Xeon)."]}